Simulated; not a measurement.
{"formula": "BaSn2", "space_group": "P-3m1", "property": "electron–phonon coupling and superconductivity", "method": {"name": "An attempt at harmonic phonons and their coupling to the electrons by linear response in r²SCAN, without spin–orbit coupling", "program": "dft", "known_error": "In our tests on 39 superconductors it gave 0.3 to 5.5 times the measured transition temperature, and typically 1.3 times, on 20 its λ was typically 1.5 times the value inferred from experiment, and a few metals that hardly superconduct, or don't, got transitions of up to 12 K."}, "caution": "The crystal's structure or ground state is in some doubt; see the notes after the results.", "structure": {"cell": {"a": 4.705, "c": 5.623}, "sites": [["Ba", "1a", 0, 0, 0], ["Sn", "2d", "1/3", "2/3", 0.3972]], "relaxed_in": "r²SCAN", "starting_structure": "a measured one from the Crystallography Open Database"}, "values": {"electron_phonon_coupling_lambda": null, "superconducting_temperature_K": null}, "ground_state": {"method": "r²SCAN", "program": "dft", "energy_above_hull_meV_per_atom": 0, "magnetic_order": "none"}, "notes_on_the_results": {"notes": ["No value is given. On its mesh of k-points, and without spin–orbit coupling, r²SCAN gives it a gap of about 0.1 eV, so the linear response wasn't started. The crystal may be a semiconductor, or a semimetal whose small pockets that mesh misses.", "The remaining notes are on the crystal's structure and ground state.", "The ground state's bands, in r²SCAN, touch or overlap only slightly, and that functional can close a real gap."]}, "run_times": {"this_property": ["r²SCAN single point (3 atoms, 100 k-points): 6 s on 4 vCPUs (AMD EPYC).", "r²SCAN relaxation, 2 runs (3 atoms): 12 s (180 k-points, 5 steps) and 12 s (448 k-points, 4 steps) on 4 vCPUs (AMD EPYC).", "Together these used 2.0 vCPU-minutes."]}}